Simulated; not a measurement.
{"material": "amorphous SiO₂/largely crystalline HfO₂ with an oxide layer of 75% Y and 25% Rb", "family": "dipole layers between amorphous silica and largely crystalline hafnia", "design": {"dopant": "Y", "codopant": "Rb", "share": 25}, "added_cations_1e14_per_cm2": {"Rb": 1.81, "Y": 5.44}, "method": "Learned potentials made this structure. NEP89 quenched the two films, and PET-MAD relaxed them, and then, with every mass set to 25 u, melted the middle of the stack at 5000 K, held it at 3200 K for 4.5 ps, cooled it to 1400 K in 9 ps and then to 100 K, and relaxed it. r²SCAN at 500 eV (PAW, Γ point, dipole correction) then relaxed it for up to 12 steps, towards 0.12 eV/Å. Atoms tagged 0 stayed where the potentials put them, and those tagged 2 moved as one body. The undoped stacks' and crystalline oxides' values were calculated beforehand in the DFT code, with the same PAW files. A threshold shift is the vacuum step of a blank, which is the same stack with a layer of HfO₂, less this stack's.", "check_against_measurements": "This method missed its check: for six elements, differences between mean shifts were 0.32 V off, where 0.25 was allowed and predicting no change gives 0.44. That supports a large change's direction, and not its size. The other quantities are unchecked. No measured shift was compared for Rb. Measured with Y alone, in other stacks: −0.14 V for 0.1 nm of its oxide, and −0.22 V for 0.7 nm (Zheng et al., IEEE Transactions on Electron Devices, 2022).", "limits": "There is no silicon channel, gate metal or fixed charge, and the layer was put at the interface by hand. The potentials have no explicit long-range electrostatics. PET-MAD's energies favour large dipoles more than r²SCAN's do, so it probably exaggerates differences between layers. The slab's free faces can set its gap. The melt's height is fixed by an assumed volume for each oxide, which the added thickness mostly repeats.", "note": "This is one small glass. Its step scatters from glass to glass by 0.6 to 1.2 V, depending on the layer, so only the mean of many is a prediction. A state's shares are as the DFT code divides it among the atoms, and another division would give other shares.", "zero_of_the_shifts": "The blank only adds HfO₂ to HfO₂, which should shift nothing, yet its vacuum step lies 0.26 ± 0.05 V from that of the stack with no layer, for an unknown cause. So the zero of these shifts is unsure by about that much, and those from the blank were mostly more negative than the measured ones.", "threshold_shift_of_all_cells_V": {"mean": -1.014, "standard_error": 0.09, "cells": 125, "mean_from_the_stack_with_no_layer": -0.749}, "r2SCAN": {"vacuum_step_hafnia_less_silica_eV": -0.927, "slab_gap_eV": 4.231, "highest_filled_state_shares": {"O": 0.96, "Si": 0.0, "Hf": 0.04, "Rb": 0.0, "Y": 0.0}, "lowest_empty_state_shares": {"O": 0.38, "Si": 0.0, "Hf": 0.62, "Rb": 0.0, "Y": 0.0}, "threshold_shift_V": -0.713, "largest_force_left_eV_per_angstrom": 0.079, "dopants": {"Rb": {"effective_coordination_number": 6.88, "oxygen_bond_angstrom": 2.992, "share_of_its_oxygens_on_Si": 0.75, "share_of_its_oxygens_on_Hf": 0.42}, "Y": {"effective_coordination_number": 4.82, "oxygen_bond_angstrom": 2.246, "share_of_its_oxygens_on_Si": 0.38, "share_of_its_oxygens_on_Hf": 0.62}}, "Si_O_Si_bridges": 42, "oxygens_on_one_Si": 12, "O_O_bonds": 0}, "HSE06_on_that_structure": {"vacuum_step_hafnia_less_silica_eV": -1.108, "slab_gap_eV": 5.238}, "structure_from_the_learned_potentials": {"cell_angstrom": [10.5, 10.5, 29.0], "elements": "O O Si O Si O Si O O O O Si O Si O O Si O O O O O O Si O O O O Si O O O Si Si Si O O Si O O Si O Si O O Si Si O O Si O Si Si O Si Si O O O O O O O O O O O Si O O Si Si O O Hf Hf O O O Hf Hf O O O O Hf Hf O Hf O Hf Hf O O O O O O O Hf Hf O O O O O O O O O Hf Hf O O O Hf Hf O O Hf O Hf O O O O Hf O Hf Hf O Hf Hf O O O O O Hf O Hf O O O O O O Rb Y O Y O Rb O Y Y O Y O Y O O", "tags": "000011001110110101010000001100001000010110110011101011110100011001001010111221221112122122212111212211112111122112121222212221112221122212121221111111111111111111", "positions_angstrom": [[2.664, 7.051, 7.281], [5.564, 3.476, 7.752], [6.219, 0.589, 6.782], [2.446, 10.055, 8.692], [3.138, 3.362, 13.484], [6.229, 0.262, 12.401], [6.163, 3.412, 6.252], [1.375, 8.033, 5.248], [5.568, 8.524, 11.297], [6.777, 6.694, 9.827], [10.2, 7.951, 11.737], [8.824, 4.387, 7.07], [5.065, 5.976, 11.634], [4.867, 7.829, 15.296], [7.292, 1.156, 7.894], [0.805, 5.551, 11.125], [5.41, 6.345, 5.758], [4.114, 7.18, 9.565], [6.736, 7.254, 5.449], [0.09, 9.938, 9.997], [0.376, 8.959, 7.499], [8.032, 5.595, 7.75], [9.531, 3.603, 8.31], [0.558, 3.048, 8.332], [3.46, 4.846, 8.33], [6.916, 9.828, 6.048], [2.929, 1.916, 14.095], [5.567, 0.2, 9.889], [0.179, 8.973, 5.901], [4.008, 6.889, 5.064], [3.392, 2.081, 8.352], [5.607, 4.732, 5.434], [1.016, 3.894, 11.374], [7.649, 8.38, 6.24], [3.836, 6.4, 8.208], [9.908, 4.815, 5.929], [5.872, 1.86, 5.785], [10.209, 9.632, 11.573], [5.21, 6.528, 7.357], [1.3, 7.724, 9.646], [7.65, 0.936, 11.987], [7.77, 8.082, 7.85], [5.396, 7.115, 10.582], [9.366, 6.674, 9.63], [9.162, 8.438, 5.602], [3.307, 0.58, 7.73], [7.994, 6.811, 8.789], [8.74, 10.249, 11.869], [10.255, 4.136, 15.612], [0.934, 4.253, 5.824], [2.544, 3.664, 11.93], [4.21, 3.451, 8.616], [6.391, 1.526, 9.428], [6.248, 8.538, 15.678], [1.082, 9.2, 8.94], [5.151, 10.096, 11.355], [0.987, 2.714, 5.202], [5.232, 6.343, 14.755], [1.383, 4.032, 7.353], [1.86, 5.415, 5.19], [4.829, 0.07, 7.478], [0.997, 3.166, 9.889], [5.27, 2.781, 9.848], [2.594, 0.757, 6.275], [7.766, 3.491, 6.27], [7.591, 1.682, 10.511], [0.278, 0.039, 5.395], [2.464, 6.873, 5.661], [3.682, 10.305, 11.861], [0.528, 1.597, 7.584], [0.183, 6.944, 10.539], [1.073, 1.298, 6.054], [5.37, 6.9, 20.391], [9.787, 1.25, 14.936], [1.235, 4.987, 19.59], [2.501, 8.763, 23.515], [1.031, 8.766, 22.122], [0.104, 4.965, 18.039], [9.002, 8.774, 21.914], [2.503, 1.761, 23.515], [7.189, 9.148, 19.731], [5.589, 10.462, 20.283], [7.826, 7.1, 19.377], [1.355, 0.014, 23.936], [5.924, 8.534, 18.32], [2.502, 5.259, 23.512], [10.419, 3.512, 22.399], [2.388, 3.502, 18.708], [7.756, 5.265, 23.499], [3.8, 7.012, 23.885], [5.165, 7.014, 22.409], [9.679, 1.725, 19.735], [3.799, 0.012, 23.89], [0.037, 3.461, 20.319], [1.191, 6.656, 15.803], [2.806, 5.94, 18.491], [9.002, 1.764, 21.917], [8.117, 5.814, 16.664], [1.034, 5.262, 22.116], [5.163, 0.013, 22.412], [4.298, 3.831, 18.306], [3.802, 8.362, 14.183], [0.174, 0.039, 20.233], [0.745, 10.186, 12.609], [3.748, 8.767, 21.929], [2.859, 8.654, 18.862], [5.618, 5.518, 18.299], [3.955, 7.672, 16.659], [4.116, 4.075, 16.404], [6.277, 8.765, 22.116], [5.166, 3.513, 22.409], [9.3, 2.947, 14.137], [5.43, 3.644, 20.282], [6.28, 1.762, 22.122], [9.021, 8.272, 15.733], [10.421, 7.014, 22.398], [1.137, 8.763, 19.8], [9.052, 7.017, 23.867], [6.609, 0.012, 23.934], [7.754, 8.765, 23.501], [9.005, 5.266, 21.914], [4.365, 7.27, 18.722], [1.355, 3.514, 23.936], [9.051, 0.016, 23.878], [3.751, 1.76, 21.928], [0.422, 8.761, 17.979], [7.595, 7.803, 17.062], [10.425, 3.394, 12.444], [7.757, 1.762, 23.505], [10.417, 0.016, 22.402], [3.8, 3.509, 23.885], [1.93, 8.196, 16.766], [6.227, 1.798, 19.781], [6.28, 5.265, 22.115], [6.61, 3.517, 23.93], [1.358, 7.011, 23.93], [0.578, 6.938, 20.266], [9.05, 3.515, 23.87], [8.939, 3.853, 17.302], [3.751, 5.26, 21.929], [6.878, 5.417, 19.886], [1.033, 1.765, 22.12], [6.611, 7.016, 23.929], [1.535, 9.742, 15.704], [7.827, 2.109, 13.055], [7.873, 3.693, 19.126], [2.348, 4.616, 14.236], [5.88, 0.872, 15.449], [6.237, 4.436, 15.018], [8.292, 9.417, 18.039], [1.85, 4.609, 16.4], [4.68, 3.921, 13.493], [7.432, 4.358, 11.274], [7.73, 3.07, 15.931], [9.887, 10.285, 16.438], [2.504, 10.346, 13.651], [9.777, 1.955, 17.802], [3.716, 6.109, 13.217], [7.922, 0.74, 19.721], [9.548, 6.241, 14.978], [8.177, 4.878, 13.942], [5.274, 2.071, 18.127]]}, "structure_after_r2SCAN": {"cell_angstrom": [10.5, 10.5, 29.0], "elements": "O O Si O Si O Si O O O O Si O Si O O Si O O O O O O Si O O O O Si O O O Si Si Si O O Si O O Si O Si O O Si Si O O Si O Si Si O Si Si O O O O O O O O O O O Si O O Si Si O O Hf Hf O O O Hf Hf O O O O Hf Hf O Hf O Hf Hf O O O O O O O Hf Hf O O O O O O O O O Hf Hf O O O Hf Hf O O Hf O Hf O O O O Hf O Hf Hf O Hf Hf O O O O O Hf O Hf O O O O O O Rb Y O Y O Rb O Y Y O Y O Y O O", "tags": "000011001110110101010000001100001000010110110011101011110100011001001010111221221112122122212111212211112111122112121222212221112221122212121221111111111111111111", "positions_angstrom": [[2.664, 7.051, 7.281], [5.564, 3.476, 7.752], [6.219, 0.589, 6.782], [2.446, 10.055, 8.692], [3.456, 3.546, 13.295], [6.33, 0.358, 12.365], [6.163, 3.412, 6.252], [1.375, 8.033, 5.248], [5.685, 8.574, 11.273], [6.772, 6.679, 9.823], [10.22, 7.919, 11.74], [8.824, 4.387, 7.07], [4.952, 6.102, 11.608], [5.285, 8.188, 15.158], [7.292, 1.156, 7.894], [0.892, 5.569, 11.051], [5.41, 6.345, 5.758], [4.139, 7.268, 9.508], [6.736, 7.254, 5.449], [0.119, 9.933, 10.019], [0.376, 8.959, 7.499], [8.032, 5.595, 7.75], [9.531, 3.603, 8.31], [0.558, 3.048, 8.332], [3.46, 4.846, 8.33], [6.916, 9.828, 6.048], [3.277, 2.103, 13.934], [5.719, 0.194, 9.844], [0.179, 8.973, 5.901], [4.008, 6.889, 5.064], [3.392, 2.081, 8.352], [5.607, 4.732, 5.434], [1.21, 3.943, 11.302], [7.649, 8.38, 6.24], [3.836, 6.4, 8.208], [9.908, 4.815, 5.929], [5.872, 1.86, 5.785], [10.287, 9.611, 11.6], [5.21, 6.528, 7.357], [1.317, 7.733, 9.626], [7.777, 1.006, 11.977], [7.77, 8.082, 7.85], [5.399, 7.187, 10.546], [9.38, 6.686, 9.618], [9.162, 8.438, 5.602], [3.307, 0.58, 7.73], [7.997, 6.809, 8.791], [8.846, 10.291, 11.902], [10.54, 4.461, 15.422], [0.934, 4.253, 5.824], [2.772, 3.722, 11.761], [4.21, 3.451, 8.616], [6.469, 1.557, 9.419], [6.684, 8.872, 15.509], [1.088, 9.206, 8.934], [5.28, 10.148, 11.313], [0.987, 2.714, 5.202], [5.601, 6.688, 14.623], [1.383, 4.032, 7.353], [1.86, 5.415, 5.19], [4.829, 0.07, 7.478], [1.073, 3.166, 9.855], [5.303, 2.773, 9.838], [2.594, 0.757, 6.275], [7.766, 3.491, 6.27], [7.678, 1.749, 10.498], [0.278, 0.039, 5.395], [2.464, 6.873, 5.661], [3.783, 10.383, 11.71], [0.528, 1.597, 7.584], [0.21, 6.939, 10.513], [1.073, 1.298, 6.054], [5.896, 7.427, 20.224], [10.224, 1.554, 14.851], [1.591, 5.519, 19.372], [3.02, 9.282, 23.346], [1.549, 9.285, 21.952], [0.469, 5.453, 17.812], [9.52, 9.293, 21.745], [3.022, 2.28, 23.345], [7.629, 9.679, 19.523], [6.088, 10.991, 20.104], [8.274, 7.541, 19.099], [1.874, 0.534, 23.766], [6.358, 9.031, 18.146], [3.021, 5.778, 23.343], [10.937, 4.032, 22.23], [2.738, 4.008, 18.447], [8.274, 5.784, 23.33], [4.319, 7.531, 23.715], [5.684, 7.533, 22.24], [10.151, 2.22, 19.568], [4.317, 0.531, 23.72], [0.502, 3.97, 20.15], [1.701, 6.917, 15.514], [3.228, 6.45, 18.411], [9.52, 2.283, 21.748], [8.431, 6.136, 16.457], [1.552, 5.781, 21.947], [5.681, 0.532, 22.242], [4.666, 4.352, 18.163], [4.162, 8.715, 14.105], [0.672, 0.55, 20.036], [0.88, 10.058, 12.636], [4.266, 9.286, 21.76], [3.299, 9.143, 18.714], [6.024, 6.011, 18.136], [4.398, 8.059, 16.544], [4.464, 4.537, 16.258], [6.796, 9.284, 21.946], [5.685, 4.032, 22.239], [9.512, 3.153, 14.05], [5.872, 4.176, 20.118], [6.798, 2.281, 21.953], [9.477, 8.529, 15.605], [10.939, 7.533, 22.228], [1.58, 9.255, 19.624], [9.571, 7.536, 23.698], [7.128, 0.53, 23.764], [8.273, 9.284, 23.331], [9.524, 5.785, 21.745], [4.808, 7.784, 18.594], [1.874, 4.033, 23.766], [9.569, 0.535, 23.708], [4.27, 2.279, 21.759], [0.846, 9.036, 17.832], [8.02, 8.15, 16.93], [10.67, 3.44, 12.406], [8.275, 2.282, 23.335], [10.936, 0.535, 22.232], [4.318, 4.028, 23.715], [2.339, 8.43, 16.62], [6.715, 2.352, 19.596], [6.798, 5.784, 21.945], [7.129, 4.036, 23.761], [1.876, 7.53, 23.761], [1.004, 7.436, 20.116], [9.568, 4.034, 23.701], [9.294, 4.254, 17.124], [4.27, 5.779, 21.759], [7.303, 5.902, 19.71], [1.552, 2.284, 21.95], [7.13, 7.534, 23.759], [1.931, 9.995, 15.603], [8.04, 2.159, 13.058], [8.276, 4.098, 18.999], [2.604, 4.756, 14.051], [6.058, 1.207, 15.391], [6.548, 4.764, 14.937], [8.72, 9.854, 17.818], [2.139, 4.817, 16.225], [4.983, 4.133, 13.419], [7.248, 4.385, 11.327], [8.06, 3.372, 15.822], [10.313, 10.547, 16.294], [2.698, 10.567, 13.527], [10.258, 2.464, 17.651], [3.872, 6.42, 13.347], [8.398, 1.226, 19.514], [9.872, 6.528, 14.714], [8.45, 5.135, 13.774], [5.677, 2.608, 17.991]]}, "run_times": ["melt and quench of 2 cells with the learned potential PET-MAD, 64 runs (162 atoms): 2,376 to 4,956 s each on 4 vCPUs (AMD EPYC, Intel Xeon).", "r²SCAN relaxation, 126 runs (162 atoms): 130 to 880 s each on 16 vCPUs (AMD EPYC, Intel Xeon).", "HSE06 single point, 4 runs (162 atoms): 788 to 1,684 s each on 16 vCPUs (Intel Xeon)."]}